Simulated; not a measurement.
{"formula": "InAlSb2", "space_group": "P-4m2", "property": "lattice thermal conductivity", "of": {"temperature_K": 300}, "method": {"name": "the phonons' Boltzmann equation with three-phonon, four-phonon and isotope scattering, and wave-like tunnelling between branches, on forces from r²SCAN+rVV10", "program": "The DFT code, phono3py 4.13 and FourPhonon 1.3, with our own scripts for the force constants", "known_error": "In our test of r²SCAN near 300 K on 44 crystals that are bonded in three dimensions, it lay typically 13% above single crystals' measured values and 50% above polycrystals', and one in ten was off by a factor of 2."}, "notes": ["In and Al are ordered here on sites with like surroundings, over which a real sample may mix them at random. The conductivity is the ordered model's. Scattering by disorder is left out, so the disordered alloy's may be several times lower, above all where it mixes unlike masses.", "The conductivity is a mean over directions, for the perfect lattice as it is at 0 K, whether or not that survives to this temperature.", "The force constants were fitted to the forces in 128 randomly displaced supercells, with Born charges found by perturbation theory with r²SCAN.", "The strongest bonds set the cubic forces' share, which says little of a loosely held atom.", "The carriers' medians are weighted by the heat that each mode carries, and that of the free path needn't be the product of the other two. These medians follow whichever modes still carry the heat, so more scattering can raise them.", "Branches are counted from the lowest at each wavevector.", "The phonons' mesh has 3,757 wavevectors, and a listed mode's share of the heat is that of all its equivalent wavevectors together. The modes nearest Γ also stand for the longer waves that the mesh misses, so their shares, and those of the lowest frequencies, depend on the mesh. The four-phonon rates are sampled at random, so the lifetime and share of a mode that is scattered mostly that way can be far off.", "The grains' walls are taken to scatter every phonon.", "Wavevectors q are in the reciprocal axes of the conventional cell.", "The values leave out spin–orbit coupling.", "The remaining notes are on the crystal's structure and ground state.", "Without spin–orbit coupling, a narrow gap in r²SCAN+rVV10 of a compound of Sb, Te, Hg or Tl can be too wide as well as too narrow.", "With spin–orbit coupling a gap in r²SCAN+rVV10 is usually too narrow, so it needn't be nearer the real one than the gap without."], "structure": {"cell": {"a": 4.476, "c": 6.34}, "sites": [["In", "1a", 0, 0, 0], ["Al", "1c", 0.5, 0.5, 0.5], ["Sb", "2g", 0, 0.5, 0.2669]], "relaxed_in": "r²SCAN+rVV10", "starting_structure": "a calculated one from the Materials Project"}, "values": {"conductivity_W_per_m_K": 16, "conductivity_by_axis_W_per_m_K": {"a": 17, "b": 17, "c": 14}, "isotopically_pure_conductivity_W_per_m_K": 16, "conductivity_in_100_nm_grains_W_per_m_K": 6.2, "lattice_thermal_diffusivity_mm2_per_s": 13, "isochoric_heat_capacity_MJ_per_m3_K": 1.23, "heat_carriers": {"median_free_path_nm": 240, "median_speed_km_per_s": 2.0, "median_lifetime_ps": 110, "percent_of_heat_capacity_that_carries_half_the_heat": 1.2}, "frequency_below_which_heat_is_carried_cm-1": {"50%": 35, "90%": 77}, "percent_of_heat_by_frequency_cm-1": {"0 to 20": 20, "20 to 40": 39, "40 to 60": 21, "60 to 80": 11, "80 to 100": 4, "100 to 120": 2, "over 120": 4}, "percent_of_heat_by_branch": {"1": 27, "2": 30, "3": 23, "4": 9, "5": 8, "6": 1, "7 to 12": 2}, "modes_that_carry_the_most_heat": [{"branch": 3, "at": "q = (1/17, 0, 0)", "equivalent_wavevectors": 4, "frequency_cm-1": 19, "speed_km_per_s": 4.2, "lifetime_ps": 610, "percent_of_heat": 4.4}, {"branch": 3, "at": "q = (1/17, 0, 1/13)", "equivalent_wavevectors": 8, "frequency_cm-1": 26, "speed_km_per_s": 4.3, "lifetime_ps": 240, "percent_of_heat": 3.1}, {"branch": 3, "at": "q = (1/17, 1/17, 0)", "equivalent_wavevectors": 4, "frequency_cm-1": 24, "speed_km_per_s": 3.8, "lifetime_ps": 370, "percent_of_heat": 1.9}, {"branch": 2, "at": "q = (2/17, 1/17, 1/13)", "equivalent_wavevectors": 16, "frequency_cm-1": 23, "speed_km_per_s": 2.2, "lifetime_ps": 330, "percent_of_heat": 1.7}, {"branch": 1, "at": "q = (2/17, 1/17, 1/13)", "equivalent_wavevectors": 16, "frequency_cm-1": 22, "speed_km_per_s": 2.3, "lifetime_ps": 290, "percent_of_heat": 1.6}, {"branch": 2, "at": "q = (1/17, 0, 1/13)", "equivalent_wavevectors": 8, "frequency_cm-1": 13, "speed_km_per_s": 2.1, "lifetime_ps": 500, "percent_of_heat": 1.5}, {"branch": 3, "at": "q = (1/17, 1/17, 1/13)", "equivalent_wavevectors": 8, "frequency_cm-1": 31, "speed_km_per_s": 3.9, "lifetime_ps": 160, "percent_of_heat": 1.4}, {"branch": 1, "at": "q = (1/17, 0, 1/13)", "equivalent_wavevectors": 8, "frequency_cm-1": 11, "speed_km_per_s": 1.9, "lifetime_ps": 600, "percent_of_heat": 1.4}], "heat_capacity_weighted_anharmonic_linewidth_percent_of_frequency": 0.57, "cubic_forces_at_classical_thermal_displacements_percent_of_harmonic": 17, "four_phonon_percent_of_heat_carrying_phonons_scattering": 17, "tunnelling_percent_of_conductivity": 0}, "ground_state": {"method": "r²SCAN+rVV10", "program": "dft", "energy_above_hull_meV_per_atom": 8, "magnetic_order": "none"}, "notes_on_the_results": {"notes": ["The conductivity would be 25% higher without four-phonon scattering, and 1% lower in the relaxation-time approximation.", "Our own correction for the longest sound waves, which phono3py's mesh samples poorly, gives 9% of the conductivity.", "A separate calculation of its harmonic spectrum, by frozen waves, found no imaginary mode at its own wavevectors.", "The remaining notes are on the crystal's structure and ground state.", "The crystal lies 8 meV per atom above another structure of this formula, one from Alexandria in space group I-42d."]}, "run_times": {"this_property": ["Drawing of randomly displaced supercells: 1 s on 4 vCPUs (AMD EPYC).", "r²SCAN+rVV10 single point, 82 runs: from 5 s (20 atoms, 16 k-points) to 26 s (32 atoms, 3×3×3 k-mesh) on 16 vCPUs (AMD EPYC), summing to 13 min.", "r²SCAN+rVV10 single point, 50 runs: from 9 s (16 atoms, 2×2×2 k-mesh) to 24 s (20 atoms, 12 k-points) on 4 vCPUs, summing to 15 min.", "r²SCAN DFPT permittivity and Born charges with their ground state (4 atoms, 245 k-points, 245-point k-mesh for the density and further k-points of its own for the field's response): 38 s on 4 vCPUs (Intel Xeon).", "phono3py and FourPhonon, phonon Boltzmann transport with three-phonon scattering and randomly sampled four-phonon processes, after a fit of force constants to given forces (4 atoms, 3,757 three-phonon q-points): 2.7 min on 16 vCPUs (AMD EPYC).", "Together these used 5.1 vCPU-hours."]}}